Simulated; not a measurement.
{"formula": "CsIBr4", "space_group": "C2/c", "property": "orbital make-up of the electronic states", "method": {"name": "r²SCAN+rVV10, with Löwdin's projections of the states", "program": "our DFT code", "known_error": "In our tests on 61 crystals, our DFT code and VASP agreed within 0.05 eV on a centre and 1 point on a share nine times in ten, but another choice of orbitals often changes a share by 10 to 60% of itself, and typically moves a centre by 0.1 eV, or by 0.3 for an early metal's d and 0.7 for a metal's p."}, "notes": ["Our DFT code projects the states on free atoms' orbitals, made orthogonal by Löwdin's method, and our own script averages over energy, so counts and shares are approximate.", "A shell's centre is the mean energy of the middle 80% of its filled states, over all its element's atoms, and its marks are the means around their 10% and 90% points. Its count includes its share of the bonds, so a formally empty shell has one too.", "Energies are from the valence-band top, and states are counted down to −17 eV. A shell may have gaps between its marks, so its centre is a mean and needn't be a level. Weight in a distant band can pull a mark far out, and the centre too.", "The shares of the highest filled and the lowest empty state are means over any states that are degenerate with them. Those within 0.3 eV can differ, since a flatter band nearby can outweigh that state.", "The rest of the states lies in shells that aren't named, such as most elements' outer s, or in no orbital, as between the atoms. Most metals' empty p shells aren't projected on, so their neighbours' counts and shares take in part of that weight.", "The empty d shell of Cs isn't projected on, so the other atoms' shares take in part of that weight.", "These states are calculated without spin–orbit coupling, which would split Br 4p, Cs 5p and I 5p.", "The remaining notes are on the crystal's structure and ground state.", "The gap of a halide in r²SCAN+rVV10 is typically 25 to 35% too narrow, by our tests."], "structure": {"cell": {"a": 13.093, "b": 6.19, "c": 11.167, "beta": 96.54}, "sites": [["Cs", "4e", 0, 0.2526, 0.25], ["I", "4c", 0.25, 0.25, 0], ["Br", "8f", 0.048, 0.2451, 0.9227], ["Br", "8f", 0.2234, 0.0827, 0.6505]], "relaxed_in": "r²SCAN+rVV10", "starting_structure": "a calculated one from the Alexandria database"}, "values": {"filled_shells": {"Cs 5p": {"electrons_per_atom": 6.0, "centre_eV": -6.68, "lower_mark_eV": -6.7, "upper_mark_eV": -6.6}, "I 5p": {"electrons_per_atom": 4.2, "centre_eV": null, "lower_mark_eV": null, "upper_mark_eV": -0.4}, "Br 4p": {"electrons_per_atom": 5.4, "centre_eV": -1.38, "lower_mark_eV": -3.8, "upper_mark_eV": -0.5}}, "shares_within_0.3_eV_of_the_valence_band_top_percent": {"Br 4p": 70, "I 5p": 29, "the rest": 1}, "shares_within_0.3_eV_of_the_conduction_band_bottom_percent": {"Br 4p": 52, "I 5p": 43, "the rest": 5}, "shares_of_the_highest_filled_state_percent": {"Br 4p": 70, "I 5p": 29, "the rest": 1}, "shares_of_the_lowest_empty_state_percent": {"Br 4p": 51, "I 5p": 43, "the rest": 6}}, "ground_state": {"method": "r²SCAN+rVV10", "program": "our DFT code", "energy_above_hull_meV_per_atom": 0, "magnetic_order": "none"}, "notes_on_the_results": {"notes": ["Part of I 5p lies far down, among the s bands, which pull its lower mark down to −7.0 eV, and can pull its centre too, which comes out at −3.63 eV, so neither is given as a value.", "The highest energy at which Cs 5p holds most of the states is −6.55 eV, and the next band begins 1.60 eV above that."]}, "run_times": {"this_property": ["Our DFT code, r²SCAN+rVV10 single point with density of states (12 atoms, 75 k-points, 500-point k-mesh for the density of states): 40 s on 16 vCPUs (Intel Xeon)."]}}